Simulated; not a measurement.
{"formula": "C8H6N4", "space_group": "P-1", "property": "relaxed structure and formation energy", "method": {"name": "r²SCAN+rVV10", "program": "dft", "known_error": "On molecular and organic crystals with hydrogen in our tests, none with a Hubbard U, it put 14 formation energies 0.1 eV per atom below their measured enthalpies, and made volumes 5% too small, on average. Its competing phases and elements may have used any of our builds. Put on one zero, their energies agreed within 0.13 meV per atom in nine of ten, but about one magnetic run in fifty ended in another state."}, "notes": ["The hull is built from a list of measured and predicted phases of these elements, in the same method. Most of those were relaxed by a learned potential and then loosely by DFT, which in a few left the potential's cell as it was.", "The formation energy leaves out zero-point energy, which matters with so much hydrogen.", "The cohesive energy is relative to free atoms, and not to free molecules.", "An organic compound can lie far above the hull and still keep, since its bonds change only over high barriers.", "The groups are judged by their atoms' distances, and leave out bonds to metals.", "A label such as C1 counts that element's sites, in the structure's order.", "The formation energy is relative to graphite, H₂ molecules and N₂ molecules.", "Our list of phases has no other structure of this formula, so none was compared.", "In a crystal of molecules, the gap in r²SCAN+rVV10 was typically 35 to 45% narrower than by G₀W₀ in our tests."], "structure": {"cell": {"a": 7.879, "b": 9.675, "c": 10.331, "alpha": 88.2, "beta": 71.58, "gamma": 72.56}, "sites": [["C", "2i", 0.0544, 0.2911, 0.434], ["C", "2i", 0.1352, 0.1211, 0.9099], ["C", "2i", 0.1945, 0.4678, 0.8124], ["C", "2i", 0.1995, 0.3634, 0.3903], ["C", "2i", 0.2043, 0.3598, 0.9061], ["C", "2i", 0.2119, 0.0196, 0.4108], ["C", "2i", 0.2349, 0.9143, 0.3108], ["C", "2i", 0.236, 0.5948, 0.832], ["C", "2i", 0.2527, 0.3721, 0.0228], ["C", "2i", 0.2803, 0.9862, 0.5206], ["C", "2i", 0.2815, 0.6089, 0.9484], ["C", "2i", 0.2884, 0.4998, 0.0422], ["C", "2i", 0.3293, 0.7682, 0.3181], ["C", "2i", 0.3153, 0.0057, 0.8697], ["C", "2i", 0.3732, 0.8413, 0.5263], ["C", "2i", 0.397, 0.734, 0.4271], ["H", "2i", 0.0141, 0.2862, 0.5451], ["H", "2i", 0.0679, 0.6433, 0.5922], ["H", "2i", 0.0348, 0.0902, 0.8725], ["H", "2i", 0.0802, 0.1368, 0.0216], ["H", "2i", 0.2315, 0.6782, 0.7597], ["H", "2i", 0.262, 0.2877, 0.094], ["H", "2i", 0.2631, 0.0693, 0.5955], ["H", "2i", 0.3166, 0.7048, 0.9674], ["H", "2i", 0.3246, 0.5147, 0.1323], ["H", "2i", 0.348, 0.6855, 0.2424], ["H", "2i", 0.4311, 0.8089, 0.6087], ["H", "2i", 0.4704, 0.6221, 0.437], ["N", "2i", 0.0823, 0.1205, 0.2543], ["N", "2i", 0.1152, 0.1457, 0.3708], ["N", "2i", 0.1151, 0.2979, 0.7376], ["N", "2i", 0.1521, 0.983, 0.2178], ["N", "2i", 0.1392, 0.4235, 0.7116], ["N", "2i", 0.1537, 0.2566, 0.8545], ["N", "2i", 0.3107, 0.4237, 0.3583], ["N", "2i", 0.4575, 0.915, 0.836]], "relaxed_in": "r²SCAN+rVV10", "before_relaxation": {"source": "a measured one from the Crystallography Open Database", "space_group": "P-1", "cell": {"a": 8.242, "b": 9.833, "c": 10.631, "alpha": 88.13, "beta": 72.07, "gamma": 71.9}, "sites": [["C", "2i", 0.0597, 0.2907, 0.4319], ["C", "2i", 0.1434, 0.1224, 0.9061], ["C", "2i", 0.1964, 0.465, 0.8149], ["C", "2i", 0.201, 0.3579, 0.3898], ["C", "2i", 0.2055, 0.3594, 0.905], ["C", "2i", 0.2082, 0.0206, 0.4041], ["C", "2i", 0.2222, 0.9204, 0.3092], ["C", "2i", 0.2367, 0.5891, 0.8355], ["C", "2i", 0.2525, 0.3714, 0.0184], ["C", "2i", 0.2805, 0.9836, 0.5076], ["C", "2i", 0.2809, 0.6018, 0.9467], ["C", "2i", 0.2884, 0.4943, 0.0368], ["C", "2i", 0.3127, 0.7749, 0.3148], ["C", "2i", 0.3169, 0.0087, 0.8683], ["C", "2i", 0.3674, 0.8412, 0.5105], ["C", "2i", 0.3832, 0.7385, 0.416], ["H", "2i", 0.0265, 0.2851, 0.5273], ["H", "2i", 0.0455, 0.6495, 0.589], ["H", "2i", 0.0603, 0.094, 0.8733], ["H", "2i", 0.0948, 0.1348, 0.002], ["H", "2i", 0.2334, 0.66, 0.7755], ["H", "2i", 0.259, 0.3, 0.078], ["H", "2i", 0.27, 0.0517, 0.5708], ["H", "2i", 0.3068, 0.6837, 0.9634], ["H", "2i", 0.319, 0.5075, 0.1117], ["H", "2i", 0.3244, 0.706, 0.2518], ["H", "2i", 0.418, 0.8115, 0.5778], ["H", "2i", 0.4432, 0.6427, 0.4225], ["N", "2i", 0.0731, 0.128, 0.2584], ["N", "2i", 0.1134, 0.1481, 0.3696], ["N", "2i", 0.1221, 0.297, 0.7394], ["N", "2i", 0.137, 0.9915, 0.2216], ["N", "2i", 0.1444, 0.4219, 0.7152], ["N", "2i", 0.1583, 0.2571, 0.8543], ["N", "2i", 0.3078, 0.4137, 0.3596], ["N", "2i", 0.4501, 0.9205, 0.8382]]}}, "values": {"formation_energy_eV_per_atom": 0.13, "energy_above_hull_meV_per_atom": 307, "cohesive_energy_eV_per_atom": 5.14, "band_gap_eV": 3.44, "gap_is_direct": false, "least_direct_gap_eV": 3.5, "density_g_per_cm3": 1.48, "volume_Å3_per_atom": 9.88, "magnetic_order": "none", "covalent_groups_of_non_metals_per_formula_unit": {"C8H6N4": 1}, "dimensions_of_bonding": 0, "is_polar": false, "nearest_neighbours_Å": {"C–H": 1.08, "C–N": 1.15, "N–N": 1.29}, "neighbours": {"C1 and C2": "2 H at 1.09 to 1.10 Å (109° apart), 1 N at 1.44 to 1.45 Å and 1 C at 1.46 Å (N–C–C 112 to 113°)", "C3, C5, C6 and C7": "1 N at 1.36 to 1.37 Å and 2 C at 1.39 to 1.41 Å", "C4 and C14": "1 N at 1.15 Å and 1 C at 1.46 Å (N–C–C 178 to 179°)", "C8, C9, C10, C11, C12, C13, C15 and C16": "1 H at 1.08 Å and 2 C at 1.38 to 1.41 Å (C–C–C 115 to 122°)", "H1, H2, H3, H4, H5, H6, H7, H8, H9, H10, H11 and H12": "1 C at 1.08 to 1.10 Å", "N1 and N3": "2 N at 1.29 to 1.36 Å (109° apart)", "N2 and N6": "1 N at 1.35 to 1.36 Å and 2 C at 1.36 to 1.45 Å", "N4 and N5": "1 N at 1.29 Å and 1 C at 1.37 Å (N–N–C 109°)", "N7 and N8": "1 C at 1.15 Å"}, "lowest_mixture_of_other_formulas": [{"formula": "C3H6N6", "space_group": "P2_1/c", "share_of_atoms": 0.417, "formation_energy_eV_per_atom": -0.23}, {"formula": "C", "share_of_atoms": 0.361}, {"formula": "NH3", "space_group": "P2_13", "share_of_atoms": 0.222, "formation_energy_eV_per_atom": -0.365, "structure_is_from": "the Materials Project"}], "energy_above_that_mixture_meV_per_atom": 307}, "measured": ["Measured at an unlisted temperature: a = 8.242 Å, b = 9.833 Å, c = 10.631 Å, α = 88.13°, β = 72.07° and γ = 71.90° (Xu and Ye, Acta Crystallographica E, 2007; COD 2216610). The relaxed volume is 8.5% smaller. In the measured cell, the relaxed fractional coordinates put every atom but H within 0.19 Å of its measured place, and every H within 0.38 Å. A measured place of H is often rough, above all where it was found with X-rays, which hardly see H and put it too near the atom that it is bonded to. One C atom's nearest N in the measured crystal lies at 1.13 Å, and in the relaxed one those two lie 1.15 Å apart. Either the calculation or the measurement may be at fault, since published coordinates are often much less sure than the cell."], "notes_on_the_results": {"notes": ["DFT reaches this structure both by itself and after a learned potential has taken the relaxation's first steps. No distortion of lower symmetry was looked for, except any that an order of spins or orbitals brings, so the crystal may be unstable against one.", "Its volume ends 9% smaller than in the measured structure from which it began. The calculation leaves out thermal and zero-point expansion.", "The strongest bonds, judged by their lengths, form separate C₈H₆N₄ groups, and the shortest contact between those is H–H at 2.12 Å. Between atoms other than H it is C–C at 3.17 Å.", "No moments survive from a start with parallel spins.", "The band gap is indirect, from the zone-boundary point k = (0.5, 0, 0.5) to the zone-boundary point k = (0, 0, 0.5). The least direct gap lies at a point near k = (0.22, −0.06, 0.35). Here k is in the reciprocal axes of the conventional cell."]}, "run_times": {"relaxation_and_ground_state": ["The learned potential PET-MAD, first guess at the structure, which DFT may not use (72 atoms): 33 s on 4 vCPUs (Intel Xeon).", "r²SCAN+rVV10 single point, 2 runs (72 atoms, 12 k-points, spin-polarised): 20 to 21 s each on 16 vCPUs (Intel Xeon).", "r²SCAN+rVV10 relaxation, 5 runs (72 atoms): from 12 s (18 k-points, 2 steps) to 35 s (12 k-points, 13 steps) on 16 vCPUs, summing to 2.2 min.", "r²SCAN+rVV10 single point with band energies, 2 runs (72 atoms, 18 k-points): 29 s (bands at 59 k-points) and 39 s (bands at 96 k-points) on 16 vCPUs.", "Together these used 66 vCPU-minutes."]}}